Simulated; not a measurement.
{"title": "HF breaking the Si–O back bond of (*N)(*O)₂Si(NH₂), with a neighbouring group of the surface as the proton's relay, on amorphous Si₂N₂O with 1.7 NH₂, 3.4 OH and 3.4 NH per nm², at site 2", "sort": "cleavage of a back bond", "process": "chemical etching, by neutral molecules or atoms in a vacuum, with no ions, light or solvent", "equation": "(*N)(*O)₂Si(NH₂) + HF(g) → (*N)(*O)SiF(NH₂) + *OH", "notation": "A star marks an atom that is bound to the rest of the solid, a dot a dangling bond, and (g) one molecule or atom in the gas.", "surface": "amorphous Si₂N₂O with 1.7 NH₂, 3.4 OH and 3.4 NH per nm². The values are those of this slab's site 2 alone, and a glass's other sites can differ widely, even with the same formula.", "molecules": ["HF, hydrogen fluoride"], "series": [{"series": "A molecule breaks one of a surface atom's bonds (the etchant: HF; the surface: amorphous Si₂N₂O with 1.7 NH₂, 3.4 OH and 3.4 NH per nm²; the site: 2; the bond: to *O (a back bond); the atom's end groups: (NH₂); the atom's bonds to the solid: 3)", "what_changes": "the proton's relay", "here": "a group of the surface"}, {"series": "A molecule breaks one of a surface atom's bonds (the etchant: HF; the proton's relay: a group of the surface; the surface: amorphous Si₂N₂O with 1.7 NH₂, 3.4 OH and 3.4 NH per nm²; the site: 2; the atom's end groups: (NH₂); the atom's bonds to the solid: 3; the kind of bond: one to the solid)", "what_changes": "the bond", "here": "to *O (a back bond)"}, {"series": "A molecule breaks one of a surface atom's bonds (the etchant: HF; the proton's relay: a group of the surface; the surface: amorphous Si₂N₂O with 1.7 NH₂, 3.4 OH and 3.4 NH per nm²; the site: 2; the bond: to *O (a back bond); the atom's bonds to the solid: 3)", "what_changes": "the atom's end groups", "here": "(NH₂)"}, {"series": "A molecule breaks one of a surface atom's bonds (the etchant: HF; the proton's relay: a group of the surface; the atom's end groups: (NH₂); the atom's bonds to the solid: 3; the kind of bond: one to the solid)", "what_changes": "the surface and its site, and where an atom has unlike bonds the one that breaks", "here": "amorphous Si₂N₂O with 1.7 NH₂, 3.4 OH and 3.4 NH per nm²; site 2; (*N)(*O)₂Si(NH₂); bond to *O (a back bond)"}], "method": {"slab": "The slab was cut from a glass that learned NEP potentials quenched from the melt, and that r²SCAN+rVV10 relaxed to zero stress. Its lower part is held, and the cut bonds there are capped with H. The learned PET-MAD-S 1.6 annealed both the glass and the slab's top, and r²SCAN+rVV10 then chose among several forms. For this record DFT relaxed all but the 43 held atoms of the slab's 115 (Si₃₅N₃₈H₂₄O₁₈), in a periodic cell of 10.92 by 10.79 Å at 90° (1.18 nm²) that is 25 Å high. The cell's sides and the held atoms' places were set beforehand, with our DFT code, another plane-wave PAW code.", "dft": "Plane-wave PAW DFT in VASP 6.6.1, with a cutoff of 500 eV, the Γ point alone, Gaussian smearing of 0.01 eV and a dipole correction. Each gas is one molecule in a box, at the same cutoff. The PAW datasets are VASP's F_GW_new, H_GW, N_GW_new, O_GW_new and Si, whose projectors are applied in real space on slabs. Structures were converged on r²SCAN+rVV10's own forces, to 0.03 eV/Å unless a doubt says otherwise, by our optimiser, in which a learned potential only chooses the next point. Each energy is then a single point from a fresh start, with its total moment held at a whole number. Where a closed shell on a slab had orbitals that polarise easily, or a narrow gap, a start with opposed moments was tried too, and a triplet if that won, if the gap was narrow or, in r²SCAN+rVV10, if one atom had filled and empty levels close together. A molecule with a small gap was tried at other total moments. Other methods began from r²SCAN+rVV10's moments, and on a slab kept an open shell's total. The lowest state is given, and that search can miss a lower one. The values in HSE06-D3(BJ), rev-vdW-DF2 and RPBE are such single points on r²SCAN+rVV10's structures, and not those methods' own minima or saddles. RPBE has no dispersion term, so can put a state that dispersion binds, as it does a large adsorbed molecule, far too high. Short launches in RPBE start each run, seed its spins, and print the charges of r²SCAN+rVV10's orbitals, which they then hold still. Their energies and forces, of which VASP can warn, aren't used. HSE06's exact exchange is on VASP's coarser grid (PRECFOCK = Fast), which by an estimate puts about 1% of such cases off by 0.02 to 0.05 eV, or over 10% of a small value.", "search": "Paths were searched with the potential PET-MAD (PET-MAD-S 1.6, learned from r²SCAN without spin), with D3(BJ) added. From 2 choices of reacting atoms it relaxed 173 poses with the bonds half made, tried to climb from 4 of them to saddles, and drove the bonds from 42 other starts, and found 3 paths, repeats included. 4 of the lowest paths were then tried in DFT. The record gives one that runs downhill from the gas if there is one, and otherwise the lowest, preferring those without side reactions. Each saddle has a negative curvature in DFT, and was followed down on both sides. A lower path, or another reaction altogether, may exist. Any barrier between the gas and the path's start wasn't searched for in DFT. Beside those counts, a second search from 22 new starts, with another learned potential, offered DFT two further paths. The lowest product was also sought by a second search, from new starts. Paths were only sought at the bonds that have a relay nearby, but products at any of the site's like bonds. Adsorbed forms were then sought again, by 114 relaxations on PET-MAD, this time also keeping those in which a proton passes to a base. Some began on the nearby NH₂ groups, which was only tried for hydrogen halides. DFT relaxed none of the new forms. DFT also relaxed an adsorbed form that an earlier search had met on this surface, for this step or another. That gave the adsorbed complex.", "zero_point_terms": "They are harmonic, from the vibrations of 13 atoms at and around the reacting bonds, with all the others held. DFT's are from central differences of 0.03 Å, which soften the turning of an X–H, so that a free H₂'s or HF's reads up to about 200i cm⁻¹. "}, "known_errors": ["Where 17 saddles from the same search were set against experiments, mostly for small molecules on silicon and metals, r²SCAN+rVV10's energy from the gas was off by 0.38 eV on average (70% of their mean size), and too low in 16. Against seven measured activation energies of eliminations from silanes, halodisilanes and germanes in the gas, r²SCAN+rVV10 with zero-point terms was off by 0.18 eV on average (8%), and missed our mark on the changes between like reactions (0.28 eV off, or about 100% of their mean size). On those molecules ωB97M-V (7%) and CCSD(T) (5%) met our marks. The highest step of one atom's removal didn't predict the measured activation energies of eight whole etches of Si and SiO₂, and missed our mark. Three of those, all by halogens or their atoms, had a stage for which no path to a stable product was found, and the other five were off by 0.8 eV on average (about 80%). These checks, and any counts of repeated searches, are from calculations in our DFT code, another code. The quickest 26 of 28 steps that were searched afresh in both codes had the same sort of outcome, though in one a search found only a part of the path. Their r²SCAN+rVV10 barriers and other energies differed by a mean 0.018 eV (under 2%), and by at most 0.05 eV but for two reaction energies (0.13 and 0.28 eV), whose searches probably found different products. The other 2 weren't compared.", "In a random 44 steps with a whole barrier, a harder search from another seed moved that by a mean 0.04 eV (3%), and lowered no highest saddle by over 0.05 eV, but in two it found only a barrier 0.3 or 0.5 eV (5 or 48%) higher. Of eight with a partial or stray path, it lowered one by 1.05 eV (75% of those barriers' mean). Of 11 with no barrier, it gave a saddle in one. ", "Energies are electronic ones, extrapolated to no smearing, with no zero-point, thermal or entropy terms and no spin–orbit coupling. They hold for this slab and coverage, and the slab's size wasn't varied for this case.", "A lower adsorbed form may still lie nearby. "], "doubts": ["This is one patch of 1.2 nm² of one glass, whose sites differ from each other and from other patches'. Its top has tetrahedra that share an edge, which may be unusually reactive."], "reacting_bonds": {"mechanism_searched": "The reacting Si atom gains F, and the O atom from which it parts gains H. The proton goes by way of a neighbouring group of the surface, which takes it and gives up one of its own.", "site_and_mechanism": "by a relay", "bonds_to_form": ["Si84–F116", "O104–H117", "O74–H105"], "bonds_to_break": ["F116–H117", "O104–H105", "Si84–O74"]}, "outcome": "Three saddles were found on the path.", "values": [{"quantity": "barrier", "definition": "The energy of saddle 3 less that of the adsorbed complex. It's the path's largest rise from a minimum to a later saddle. The path itself starts 0.31 eV above the latter, and no barrier between those two was calculated. Each method takes its own largest such value, among the sound states that it calculated, so in HSE06-D3(BJ) it's from the adsorbed complex to saddle 2.", "eV": {"r²SCAN+rVV10": 1.75, "HSE06-D3(BJ)": 1.9, "rev-vdW-DF2": 1.65, "RPBE": 1.84}, "agreement": "The slab's 3 methods with dispersion span 0.25 eV, or 14% of r²SCAN+rVV10's value.", "zero_point_term_to_add_eV": {"r²SCAN+rVV10": 0.0}}, {"quantity": "saddle's energy from the gas", "definition": "The energy of saddle 3 less that of the reactants apart. It's negative where the saddle lies below the gas's level. Each method takes its own largest such value, among the sound states that it calculated, so in HSE06-D3(BJ) and RPBE it's from the reactants apart to saddle 2.", "eV": {"r²SCAN+rVV10": 0.76, "HSE06-D3(BJ)": 0.98, "rev-vdW-DF2": 0.71, "RPBE": 1.24}, "agreement": "The slab's 3 methods with dispersion agree on the sign, and span 0.27 eV, or 36% of r²SCAN+rVV10's value. RPBE, without dispersion, has the same sign as r²SCAN+rVV10.", "zero_point_term_to_add_eV": {"r²SCAN+rVV10": 0.11}}, {"quantity": "reverse barrier", "definition": "The energy of saddle 3 less that of the path's end. It's the largest such rise on the way back from the path's end. Each method takes its own largest such value, among the sound states that it calculated, so in HSE06-D3(BJ) it's from the path's end to saddle 2.", "eV": {"r²SCAN+rVV10": 1.1, "HSE06-D3(BJ)": 1.19, "rev-vdW-DF2": 0.95, "RPBE": 1.09}, "agreement": "The slab's 3 methods with dispersion span 0.24 eV, or 22% of r²SCAN+rVV10's value.", "zero_point_term_to_add_eV": {"r²SCAN+rVV10": -0.01}}, {"quantity": "adsorption energy", "definition": "The energy of the adsorbed complex less that of the reactants apart. It's negative where the gas binds, before it reacts. Only places near the reacting sites were searched.", "eV": {"r²SCAN+rVV10": -0.99, "HSE06-D3(BJ)": -0.92, "rev-vdW-DF2": -0.94, "RPBE": -0.61}, "agreement": "The slab's 3 methods with dispersion agree on the sign, and span 0.07 eV, or 7% of r²SCAN+rVV10's value. RPBE, without dispersion, has the same sign as r²SCAN+rVV10.", "zero_point_term_to_add_eV": {"r²SCAN+rVV10": 0.1}}, {"quantity": "reaction energy", "definition": "The energy of the path's end less that of the reactants apart. It's negative where the step releases energy. The product is the minimum in which this path ends, and may not be the lowest.", "eV": {"r²SCAN+rVV10": -0.34, "HSE06-D3(BJ)": -0.21, "rev-vdW-DF2": -0.24, "RPBE": 0.14}, "agreement": "The slab's 3 methods with dispersion agree on the sign, and span 0.13 eV, or 38% of r²SCAN+rVV10's value. RPBE, without dispersion, has the opposite sign to r²SCAN+rVV10.", "zero_point_term_to_add_eV": {"r²SCAN+rVV10": 0.11}}, {"quantity": "reaction energy to the lowest product found", "definition": "The same equation's energy, to the lowest product of a separate search over sites and conformers, which a learned potential proposed and DFT relaxed. No path to that product was calculated. This case's series take this value. Its route or site: by a relay. In it O78 is bonded to H107 and Si76; Si84 is bonded to F116, O74, N113 and N77; N106 is bonded to H117, H108 and Si76; H107 is bonded to O78; F116 is bonded to Si84; H117 is bonded to N106.", "eV": {"r²SCAN+rVV10": -0.65, "HSE06-D3(BJ)": -0.61, "rev-vdW-DF2": -0.49, "RPBE": -0.09}, "agreement": "The slab's 3 methods with dispersion agree on the sign, and span 0.16 eV, or 25% of r²SCAN+rVV10's value. RPBE, without dispersion, has the same sign as r²SCAN+rVV10."}], "rate_constants": {"about": "log₁₀ of rates in s⁻¹ over one saddle at one site, by harmonic transition-state theory. Each takes its method's energies, and r²SCAN+rVV10's quantum vibrations of the atoms that the zero-point terms cover, with those under 50 cm⁻¹ raised to that. The spread is that of the methods with dispersion. It isn't the whole error, since tunnelling, other paths, anharmonic motion and the other atoms' entropy are left out. None is given where a barrier is too low for the theory, or from a molecule that the method binds by under 3kT. They haven't been checked against measurements, and aren't rates of growth or etching.", "tables": [{"of": "From the gas over saddle 3. It's for a free site and an ideal gas at 1 Torr, and holds while adsorbed molecules mostly desorb again. None is given where they would mostly fill the site.", "rates": [{"celsius": 250, "log10_per_second": {"r²SCAN+rVV10": -5.9, "HSE06-D3(BJ)": -7.9, "rev-vdW-DF2": -5.5, "RPBE": -10.5}, "spread_in_decades": 2.4}, {"celsius": 600, "log10_per_second": {"r²SCAN+rVV10": -2.6, "HSE06-D3(BJ)": -3.9, "rev-vdW-DF2": -2.4, "RPBE": -5.4}, "spread_in_decades": 1.5}]}, {"of": "From the adsorbed complex over saddle 3. The molecule can desorb instead, so this doesn't rank gases by how readily they react.", "rates": [{"celsius": 25, "log10_per_second": {"r²SCAN+rVV10": -17.0, "HSE06-D3(BJ)": -19.4, "rev-vdW-DF2": -15.4, "RPBE": -18.5}, "spread_in_decades": 4.0}, {"celsius": 250, "log10_per_second": {"r²SCAN+rVV10": -4.1, "HSE06-D3(BJ)": -5.4, "rev-vdW-DF2": -3.1, "RPBE": -4.9}, "spread_in_decades": 2.3}, {"celsius": 600, "log10_per_second": {"r²SCAN+rVV10": 2.9, "HSE06-D3(BJ)": 2.1, "rev-vdW-DF2": 3.5, "RPBE": 2.4}, "spread_in_decades": 1.4}]}, {"of": "Backwards from the path's end over saddle 3.", "rates": [{"celsius": 25, "log10_per_second": {"r²SCAN+rVV10": -6.0, "HSE06-D3(BJ)": -7.3, "rev-vdW-DF2": -3.5, "RPBE": -5.8}, "spread_in_decades": 3.8}, {"celsius": 250, "log10_per_second": {"r²SCAN+rVV10": 1.9, "HSE06-D3(BJ)": 1.2, "rev-vdW-DF2": 3.4, "RPBE": 2.1}, "spread_in_decades": 2.2}, {"celsius": 600, "log10_per_second": {"r²SCAN+rVV10": 6.2, "HSE06-D3(BJ)": 5.7, "rev-vdW-DF2": 7.1, "RPBE": 6.2}, "spread_in_decades": 1.4}]}]}, "notes": ["Where two minima follow each other on the path, the saddle between them wasn't located. They can differ in conformation or in bonding."], "states": {"about": "All of these are r²SCAN+rVV10's, unless a key names another method. An atom's number is its place in the cell, and a bonded neighbour is any atom within about 1.3 times the sum of the covalent radii, which at a saddle can be a mere contact. Energies count from the surface before the step, with any arriving gas far away. An imaginary wavenumber is from DFT's curvature along a direction that the optimiser's model gave, so its size is roughly a lower limit. Stiff vibrations are the harmonic ones above 1300 cm⁻¹, of the atoms around the reacting bonds alone. A slab's gap and edges are those of the whole thin slab at its k-points, surface states and underside included, so they aren't the material's own. Where a molecule has no bound empty level, its LUMO is a state of its box. The dipole is the whole cell's, and is positive where its positive end is on top. Bader's charges are from VASP's smooth valence density, in basins that critic2 found, and in tests lay up to 0.23 e from those of our DFT code (about 6% of Si's, and 10% of H's). ", "in_order": [{"state": "the surface before the step", "is": "a minimum", "lengths_Å": {"O74–H105": 4.56, "O104–H105": 0.97, "Si84–O74": 1.63}, "stiff_vibrations_per_cm": [1572, 3529, 3615, 3747], "bonded_neighbours_Å": {"O74": "Si84 1.63, Si60 1.64", "Si84": "O74 1.63, O78 1.64, N113 1.71, N77 1.72", "O104": "H105 0.97, Si75 1.64", "H105": "O104 0.97"}, "bader_charges_e": {"O74": -1.63, "Si84": 3.19, "O104": -1.47, "H105": 0.65}, "gap_eV": {"r²SCAN+rVV10": 4.44, "HSE06-D3(BJ)": 5.19}, "band_edges_from_the_vacuum_eV": {"r²SCAN+rVV10": {"highest_filled": -5.58, "lowest_empty": -1.14}, "HSE06-D3(BJ)": {"highest_filled": -6.25, "lowest_empty": -1.06}}, "dipole_e_Å": -0.11, "angles_deg": {"Si84–O74–Si60": 126}}, {"state": "the arriving gas", "is": "a molecule of HF", "lengths_Å": {"F116–H117": 0.92}, "stiff_vibrations_per_cm": [4055], "bonded_neighbours_Å": {"F116": "H117 0.92", "H117": "F116 0.92"}, "bader_charges_e": {"F116": -0.77, "H117": 0.77}, "homo_lumo_gap_eV": {"r²SCAN+rVV10": 9.72, "HSE06-D3(BJ)": 10.73}}, {"state": "the adsorbed complex", "is": "a minimum off the path, the lowest that was found with the gas whole, which may lie at another site", "energy_eV": -0.99, "lengths_Å": {"F116–H117": 1.03, "H117–N113": 1.49, "F116–H110": 1.73}, "stiff_vibrations_per_cm": [1582, 2155, 3452, 3532, 3661], "bonded_neighbours_Å": {"H110": "O109 0.98", "N113": "H115 1.02, H114 1.02, Si84 1.76", "F116": "H117 1.03", "H117": "F116 1.03"}, "bader_charges_e": {"H110": 0.71, "N113": -1.62, "F116": -0.8, "H117": 0.7, "sum over the atoms from the gas": -0.1}, "gap_eV": {"r²SCAN+rVV10": 4.46, "HSE06-D3(BJ)": 5.26}, "dipole_e_Å": -0.23}, {"state": "the path's start", "is": "a minimum", "energy_eV": -0.68, "lengths_Å": {"Si84–F116": 3.77, "O104–H117": 1.58, "O74–H105": 3.96, "F116–H117": 0.96, "O104–H105": 0.96, "Si84–O74": 1.63}}, {"state": "saddle 1", "is": "a saddle", "energy_eV": 0.66, "lengths_Å": {"Si84–F116": 2.92, "O104–H117": 1.05, "O74–H105": 2.37, "F116–H117": 1.57, "O104–H105": 0.97, "Si84–O74": 1.65}, "angles_deg": {"H117–F116–Si84": 96, "O74–Si84–F116": 71, "F116–H117–O104": 170, "H105–O104–H117": 104, "O104–H105–O74": 117, "Si84–O74–H105": 119}, "imaginary_wavenumber_per_cm": 223, "stiff_vibrations_per_cm": [1578, 1629, 2333, 3495, 3575, 3629], "bonded_neighbours_Å": {"O74": "Si84 1.65, Si60 1.66", "Si84": "O78 1.65, O74 1.65, N77 1.71, N113 1.71", "O104": "H105 0.97, H117 1.05, Si75 1.84", "H105": "O104 0.97", "F116": "Si72 2.04", "H117": "O104 1.05"}, "bader_charges_e": {"O74": -1.64, "Si84": 3.18, "O104": -1.4, "H105": 0.68, "F116": -0.85, "H117": 0.71, "sum over the atoms from the gas": -0.14}, "gap_eV": {"r²SCAN+rVV10": 4.2, "HSE06-D3(BJ)": 5.05}, "dipole_e_Å": -0.19, "other_bonds_since_the_reactants": "Si72–F116 formed"}, {"state": "intermediate 1", "is": "a minimum", "energy_eV": 0.55, "lengths_Å": {"Si84–F116": 2.89, "O104–H117": 0.98, "O74–H105": 2.23, "F116–H117": 2.64, "O104–H105": 0.99, "Si84–O74": 1.66}, "other_bonds_since_the_reactants": "Si72–F116 formed"}, {"state": "saddle 2", "is": "a saddle", "energy_eV": 0.75, "lengths_Å": {"Si84–F116": 2.85, "O104–H117": 0.97, "O74–H105": 1.29, "F116–H117": 3.1, "O104–H105": 1.23, "Si84–O74": 1.73}, "angles_deg": {"H117–F116–Si84": 86, "O74–Si84–F116": 73, "F116–H117–O104": 98, "H105–O104–H117": 108, "O104–H105–O74": 169, "Si84–O74–H105": 128}, "imaginary_wavenumber_per_cm": 982, "stiff_vibrations_per_cm": [1571, 1651, 3505, 3591, 3740], "bonded_neighbours_Å": {"O74": "Si84 1.73, Si60 1.73", "Si84": "O78 1.65, O74 1.73, N77 1.69, N113 1.71", "O104": "H117 0.97, H105 1.23, Si75 1.79", "H105": "O104 1.23", "F116": "Si72 1.73", "H117": "O104 0.97"}, "bader_charges_e": {"O74": -1.57, "Si84": 3.17, "O104": -1.41, "H105": 0.66, "F116": -0.88, "H117": 0.68, "sum over the atoms from the gas": -0.2}, "gap_eV": {"r²SCAN+rVV10": 4.14, "HSE06-D3(BJ)": 4.91}, "dipole_e_Å": -0.05, "other_bonds_since_the_reactants": "Si72–F116 formed"}, {"state": "intermediate 2", "is": "a minimum", "energy_eV": 0.28, "lengths_Å": {"Si84–F116": 2.83, "O104–H117": 0.96, "O74–H105": 0.98, "F116–H117": 4.21, "O104–H105": 2.35, "Si84–O74": 1.77}, "other_bonds_since_the_reactants": "Si72–F116 formed"}, {"state": "intermediate 3", "is": "a minimum", "energy_eV": 0.22, "lengths_Å": {"Si84–F116": 2.88, "O104–H117": 0.97, "O74–H105": 0.98, "F116–H117": 4.92, "O104–H105": 3.54, "Si84–O74": 1.76}, "other_bonds_since_the_reactants": "Si72–F116 formed"}, {"state": "saddle 3", "is": "a saddle", "energy_eV": 0.76, "lengths_Å": {"Si84–F116": 2.07, "O104–H117": 0.96, "O74–H105": 0.98, "F116–H117": 4.0, "O104–H105": 2.35, "Si84–O74": 1.8}, "angles_deg": {"H117–F116–Si84": 107, "O74–Si84–F116": 79, "F116–H117–O104": 70, "H105–O104–H117": 124, "O104–H105–O74": 151, "Si84–O74–H105": 111}, "imaginary_wavenumber_per_cm": 206, "stiff_vibrations_per_cm": [1558, 3536, 3548, 3651, 3817], "bonded_neighbours_Å": {"O74": "H105 0.98, Si60 1.79, Si84 1.80", "Si84": "N77 1.69, N113 1.69, O78 1.70, O74 1.80, F116 2.07", "O104": "H117 0.96, Si75 1.66", "H105": "O74 0.98", "F116": "Si84 2.07, Si72 2.18", "H117": "O104 0.96"}, "bader_charges_e": {"O74": -1.54, "Si84": 3.17, "O104": -1.47, "H105": 0.7, "F116": -0.86, "H117": 0.65, "sum over the atoms from the gas": -0.21}, "gap_eV": {"r²SCAN+rVV10": 4.41, "HSE06-D3(BJ)": 5.19}, "dipole_e_Å": -0.14, "other_bonds_since_the_reactants": "Si72–F116 formed"}, {"state": "the path's end", "is": "a minimum", "energy_eV": -0.34, "lengths_Å": {"Si84–F116": 1.6, "O104–H117": 0.97, "O74–H105": 0.97, "F116–H117": 5.02, "O104–H105": 2.52, "Si84–O74": 2.64}, "stiff_vibrations_per_cm": [1569, 3501, 3589, 3737, 3755], "bonded_neighbours_Å": {"O74": "H105 0.97, Si60 1.64", "Si84": "F116 1.60, O78 1.64, N77 1.70, N113 1.75", "O104": "H117 0.97, Si75 1.64", "H105": "O74 0.97", "F116": "Si84 1.60", "H117": "O104 0.97"}, "bader_charges_e": {"O74": -1.46, "Si84": 3.19, "O104": -1.47, "H105": 0.66, "F116": -0.85, "H117": 0.65, "sum over the atoms from the gas": -0.2}, "gap_eV": {"r²SCAN+rVV10": 4.39, "HSE06-D3(BJ)": 5.14}, "dipole_e_Å": -0.1}]}, "structures": {"about": "Positions in Å of the reacting groups and the atoms that hold them, with the vacuum along +z. The minima and saddles are r²SCAN+rVV10's. The slab is periodic in its plane, so two bonded atoms may be printed a cell apart.", "the path's start": "Si60 5.92 0.18 13.45; Si72 3.24 1.13 14.42; O74 6.61 1.01 14.69; Si75 6.36 -2.70 14.69; N77 4.36 2.41 14.88; O78 6.71 3.74 14.76; Si84 6.02 2.38 15.36; O104 7.16 -2.23 16.06; H105 8.11 -2.37 16.09; N113 6.38 2.29 17.02; F116 6.20 -0.56 17.72; H117 6.56 -1.19 17.10", "saddle 1": "Si60 5.91 0.20 13.39; Si72 3.39 1.02 14.73; O74 6.66 1.01 14.62; Si75 6.23 -2.65 14.59; N77 4.45 2.43 14.96; O78 6.84 3.76 14.91; Si84 6.10 2.36 15.39; O104 6.48 -1.56 16.05; H105 7.19 -0.90 15.91; N113 6.53 2.16 17.04; F116 4.46 0.09 16.20; H117 5.61 -0.98 16.14", "saddle 2": "Si60 5.82 0.14 13.34; Si72 3.37 1.03 14.83; O74 6.62 0.78 14.74; Si75 6.31 -2.62 14.58; N77 4.51 2.43 14.87; O78 6.96 3.62 14.91; Si84 6.11 2.30 15.40; O104 7.01 -1.47 15.77; H105 6.87 -0.32 15.37; N113 6.48 2.09 17.05; F116 4.19 0.35 16.19; H117 6.61 -1.53 16.65", "saddle 3": "Si60 5.85 0.14 13.35; Si72 3.36 1.18 14.59; O74 6.67 0.94 14.72; Si75 6.33 -2.69 14.67; N77 4.45 2.55 14.75; O78 6.87 3.60 14.96; Si84 5.92 2.34 15.56; O104 7.23 -2.03 15.89; H105 6.91 0.24 15.36; N113 6.39 2.39 17.18; F116 4.72 0.79 16.24; H117 7.09 -2.39 16.77", "the path's end": "Si60 5.93 0.15 13.43; Si72 3.30 1.14 14.46; O74 6.76 0.87 14.65; Si75 6.37 -2.70 14.67; N77 4.44 2.43 14.88; O78 6.90 3.74 15.05; Si84 5.71 2.97 15.88; O104 7.27 -2.18 15.95; H105 7.05 0.25 15.33; N113 5.16 4.15 17.04; F116 6.24 1.88 16.92; H117 7.78 -2.87 16.40"}, "run_times": ["search for the lowest product with the learned potential PET-MAD and D3(BJ), 2 runs (117 atoms): 588 to 630 s each on 16 vCPUs (AMD EPYC).", "search for the step's paths with the learned potential PET-MAD and D3(BJ) (117 atoms): 10,351 s on 16 vCPUs (AMD EPYC).", "starts for a second search with the learned potential PET-MAD and D3(BJ) (117 atoms): 474 s on 8 vCPUs (AMD EPYC).", "searches for saddles and their ends with a learned potential, and not DFT (117 atoms): 135 s on one shared H100.", "single points on a second search's paths with the learned potential PET-MAD and D3(BJ) (117 atoms): 373 s on 4 vCPUs (Intel Xeon).", "r²SCAN+rVV10 relaxation in VASP, with the learned potential PET-MAD choosing the steps, 11 runs (115 to 117 atoms): 180 to 501 s each on 32 vCPUs (AMD EPYC, Intel Xeon).", "r²SCAN+rVV10 single point in VASP, after a rough start in RPBE, 19 runs (115 to 117 atoms): 155 to 367 s each on 32 vCPUs (AMD EPYC, Intel Xeon).", "r²SCAN+rVV10 relaxation of a molecule in VASP, with the learned potential PET-MAD choosing the steps (2 atoms): 112 s on 8 vCPUs (AMD EPYC).", "r²SCAN+rVV10 single point of a molecule in VASP, after a rough start in RPBE (2 atoms): 94 s on 8 vCPUs (AMD EPYC).", "r²SCAN+rVV10 search for saddles and their ends in VASP, with the learned potential PET-MAD choosing the steps (117 atoms): 5,374 s on 32 vCPUs (AMD EPYC).", "first guesses at the step's saddles with the learned potential PET-MAD and D3(BJ) (117 atoms): 374 s on 16 vCPUs (AMD EPYC).", "relaxations with a learned potential, and not DFT (117 atoms): 67 s on one shared H100.", "checks of the proposed structures with the learned potential PET-MAD and D3(BJ) (117 atoms): 20 s on 8 vCPUs (Intel Xeon).", "rev-vdW-DF2 single point in VASP, after a rough start in RPBE, 7 runs (115 to 117 atoms): 114 to 183 s each on 16 vCPUs (AMD EPYC, Intel Xeon).", "RPBE single point in VASP, after a rough start in RPBE, 7 runs (115 to 117 atoms): 101 to 151 s each on 16 vCPUs (AMD EPYC, Intel Xeon).", "HSE06-D3(BJ) single point in VASP, after a rough start in RPBE, 7 runs (115 to 117 atoms): 258 to 387 s each on 32 vCPUs (AMD EPYC, Intel Xeon).", "rev-vdW-DF2 single point of a molecule in VASP, after a rough start in RPBE (2 atoms): 34 s on 8 vCPUs (AMD EPYC).", "RPBE single point of a molecule in VASP, after a rough start in RPBE (2 atoms): 20 s on 8 vCPUs (AMD EPYC).", "HSE06-D3(BJ) single point of a molecule in VASP, after a rough start in RPBE (2 atoms): 30 s on 8 vCPUs (AMD EPYC).", "r²SCAN+rVV10 force constants by finite differences in VASP, 6 runs (115 to 117 atoms): 3,924 to 6,411 s each on 32 vCPUs (AMD EPYC).", "r²SCAN+rVV10 force constants by finite differences in VASP (2 atoms): 263 s on 8 vCPUs (AMD EPYC).", "search for adsorbed complexes with the learned potential PET-MAD and D3(BJ) (117 atoms): 974 s on 16 vCPUs (AMD EPYC)."]}